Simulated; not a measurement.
{"material": "amorphous Si₂₈Ge₁₀Te₆₂", "family": "selector and phase-change alloys", "design": {"base": "Te", "second": "Si", "second_percent": 28, "third": "Ge", "third_percent": 10, "fourth": null, "fourth_percent": 0}, "nominal_atomic_percent": {"Ge": 10.0, "Si": 28.0, "Te": 62.0}, "method": "One cell of this glass, which learned potentials quenched from the melt and DFT then relaxed. One cell's values scatter about the glass's. The melts were cooled under a load, which was chosen to bring six trial glasses near their measured densities. So fast a quench leaves more disorder than a real glass has, and the composition may really crystallise or unmix. VASP then calculated the cells in r²SCAN+rVV10 at one k-point, without spin. A cell counts as relaxed if no force is over 0.15 eV/Å. A learned potential proposes how the ions follow a strain or a field, and directions in which it slides are pinned. That can leave one cell's modulus a fifth too high. The moduli are Voigt's averages, an upper bound. Neighbours are counted within 0.4 Å of the sum of their covalent radii but not across four-membered rings, and their means are over the atoms. The mean bond length averages each kind of bond's median. The formation energy is from the elements' crystals and molecules, whose runs had their own cutoff and k-meshes, with no correction. The electrons' responses are plain r²SCAN's. The spectrum is of independent electrons on a finer mesh, with the empty bands raised by HSE06's shift. Tauc's line is fitted where α is 100,000 to 400,000 per cm. The index is at 1550 nm, from that spectrum alone. The index leaves out the defects' absorption, below the Tauc gap or under 0.25 eV in r²SCAN. A nearly gapless cell's index can be a fifth from the others'.", "check_against_measurements": {"summary": "Against measurements on chalcogenide films and glasses, this method's mean error, and its root-mean-square error in a change, were: density 3% low and 4% (32 cases, and 1 with no value); Young's modulus 14% low and 20% (32 cases); index 7% high and 11% (18 cases); dielectric constant κ 4% high and 24% (8 cases, and 2 with no value); Tauc gap 22% low and 29% (27 cases). Over amorphous materials of all sorts, they were 1% high and 2% for 50 bond lengths, and 1% high and 13% for 53 coordination numbers. Between like materials the Tauc gap did no better than predicting no change. There were too few cases to judge dielectric constant κ. No formation energy or thermal conductivity was compared.", "properties": {"density": {"bar": "met", "least_change_taken_as_resolved": "10%"}, "Young's modulus": {"bar": "missed, with an error in a change of 20%, against a bar of 13% and 44% for predicting no change", "least_change_taken_as_resolved": "22%"}, "refractive index": {"bar": "missed, with an error in a change of 11%, against a bar of 3.5% and 22% for predicting no change", "least_change_taken_as_resolved": "13%"}, "mean bond length": {"bar": "missed, with an error in a change of 2.7% among films, against a bar of 2% and 22% for predicting no change", "least_change_taken_as_resolved": "4%"}, "mean coordination number": {"bar": "missed, with an error in a change of 13% (15% among films), against a bar of 10% and 69% for predicting no change", "least_change_taken_as_resolved": "17%"}}, "failed": {"Tauc gap, between like materials": "an error in a change of 29%, against a bar of 9% and 24% for predicting no change"}}, "atoms_in_the_cell": {"Ge": 10, "Si": 28, "Te": 62}, "density_g_per_cm3": 4.49, "youngs_modulus_gpa": 19.108, "mean_coordination": 2.78, "mean_bond_length_angstrom": 2.551, "formation_energy_ev_per_atom": 0.032, "static_dielectric_constant": 11.401, "refractive_index": 3.212, "tauc_gap_ev": 0.928, "bulk_modulus_gpa": 13.978, "shear_modulus_gpa": 7.51, "electronic_dielectric_constant": 9.237, "hse06_gap_between_levels_at_gamma_ev": 0.901, "failures": [], "structure_from_the_learned_potential": {"cubic_cell_side_angstrom": 15.142, "positions_angstrom": {"Ge": [[10.013, 1.544, 11.817], [12.662, 3.044, 5.785], [3.89, 5.408, 10.739], [11.435, 0.997, 13.798], [12.419, 5.052, 4.051], [13.879, 1.014, 13.272], [3.968, 9.067, 12.145], [11.275, 7.032, 2.663], [1.026, 7.626, 14.195], [0.806, 10.121, 14.144]], "Si": [[6.904, 15.073, 14.342], [5.537, 7.597, 13.263], [14.774, 11.025, 8.436], [12.233, 0.922, 3.068], [7.751, 7.349, 3.403], [12.535, 9.97, 0.266], [14.993, 13.848, 9.935], [1.278, 2.111, 10.441], [8.972, 12.489, 8.113], [4.797, 14.487, 2.476], [4.391, 1.493, 5.77], [13.745, 9.373, 9.734], [4.468, 5.799, 14.355], [5.048, 6.999, 5.996], [2.024, 9.555, 5.533], [6.604, 9.582, 8.902], [13.144, 6.101, 7.549], [11.392, 9.543, 9.924], [12.793, 8.715, 13.389], [9.64, 12.586, 14.088], [10.402, 14.498, 0.135], [7.667, 7.021, 1.077], [10.131, 0.178, 7.739], [6.316, 5.295, 9.991], [3.498, 11.821, 3.771], [5.584, 4.867, 5.148], [13.279, 2.359, 1.493], [9.929, 11.41, 10.056]], "Te": [[14.38, 11.741, 0.418], [0.181, 0.777, 8.58], [2.842, 0.367, 11.472], [7.252, 11.051, 6.943], [6.287, 4.913, 0.753], [14.428, 4.315, 2.525], [3.996, 4.21, 3.293], [13.28, 8.728, 2.292], [7.391, 6.548, 11.929], [4.909, 0.69, 9.684], [14.814, 10.353, 6.029], [10.113, 10.675, 0.526], [14.581, 7.035, 9.391], [1.626, 12.092, 9.587], [6.154, 0.78, 4.082], [15.11, 1.003, 0.426], [4.158, 9.596, 9.56], [4.558, 0.346, 0.106], [3.802, 14.774, 7.348], [2.289, 4.015, 9.148], [14.977, 13.975, 12.443], [10.674, 6.166, 7.876], [14.667, 3.129, 11.952], [7.352, 1.439, 12.352], [11.588, 0.882, 9.672], [9.75, 8.68, 4.026], [14.216, 10.385, 12.063], [7.946, 14.7, 8.792], [10.832, 12.94, 11.899], [3.148, 11.098, 13.627], [2.623, 6.589, 0.791], [7.116, 12.58, 13.957], [5.732, 3.23, 7.059], [6.557, 8.996, 15.089], [3.699, 11.265, 6.253], [8.387, 0.476, 1.164], [5.653, 12.092, 2.494], [2.338, 2.683, 4.91], [2.568, 7.217, 6.459], [10.479, 13.31, 6.233], [10.751, 8.224, 12.023], [6.882, 7.128, 7.954], [11.489, 3.236, 15.066], [10.589, 8.889, 7.627], [3.972, 3.844, 12.867], [13.625, 0.652, 5.134], [7.772, 10.379, 10.957], [13.859, 6.504, 13.919], [13.662, 3.708, 8.086], [13.043, 12.855, 8.7], [1.94, 7.468, 11.783], [5.656, 8.547, 4.112], [2.471, 14.111, 3.422], [8.345, 3.693, 9.507], [2.07, 9.864, 3.026], [10.079, 2.417, 6.412], [7.969, 5.051, 4.414], [13.921, 6.822, 5.291], [9.956, 1.937, 3.652], [11.829, 13.739, 2.094], [10.037, 6.596, 0.338], [10.204, 4.151, 11.511]]}}, "structure_relaxed_by_dft": {"cubic_cell_side_angstrom": 15.161, "positions_angstrom": {"Ge": [[10.029, 1.607, 11.886], [12.876, 2.959, 5.577], [3.895, 5.406, 10.802], [11.49, 1.003, 13.815], [12.006, 5.14, 4.088], [13.922, 1.026, 13.293], [3.946, 9.037, 12.152], [11.298, 7.141, 2.555], [0.992, 7.687, 14.283], [0.77, 10.183, 14.165]], "Si": [[6.948, 0.041, 14.352], [5.522, 7.584, 13.304], [14.72, 11.016, 8.393], [12.266, 0.795, 3.087], [7.737, 7.38, 3.421], [12.506, 10.065, 0.127], [15.004, 13.887, 9.911], [1.284, 2.08, 10.476], [8.996, 12.405, 8.143], [4.913, 14.561, 2.536], [4.434, 1.484, 5.85], [13.752, 9.307, 9.66], [4.406, 5.828, 14.415], [5.026, 7.039, 6.056], [2.019, 9.612, 5.537], [6.641, 9.543, 8.951], [13.271, 6.06, 7.411], [11.412, 9.444, 9.861], [12.807, 8.728, 13.338], [9.642, 12.653, 14.0], [10.436, 14.514, 0.093], [7.607, 7.065, 1.096], [10.058, 0.156, 7.769], [6.352, 5.276, 10.142], [3.577, 11.872, 3.773], [5.563, 4.9, 5.204], [13.301, 2.286, 1.578], [10.001, 11.337, 10.043]], "Te": [[14.344, 11.883, 0.252], [0.248, 0.77, 8.555], [2.83, 0.313, 11.507], [7.327, 10.937, 6.956], [6.226, 4.944, 0.801], [14.247, 4.259, 2.774], [3.937, 4.204, 3.379], [13.235, 8.941, 2.2], [7.438, 6.491, 12.094], [4.963, 0.706, 9.824], [14.847, 10.527, 5.94], [10.059, 10.695, 0.366], [14.635, 6.991, 9.338], [1.564, 12.058, 9.565], [6.229, 0.838, 4.161], [15.157, 1.015, 0.435], [4.226, 9.812, 9.638], [4.615, 0.392, 0.174], [3.944, 14.765, 7.445], [2.38, 3.937, 9.197], [14.981, 13.991, 12.426], [10.811, 6.012, 7.842], [14.636, 3.117, 11.907], [7.364, 1.666, 12.432], [11.521, 1.081, 9.624], [9.711, 8.778, 3.944], [14.239, 10.342, 11.973], [7.975, 14.566, 8.959], [10.935, 12.909, 11.841], [3.112, 11.115, 13.593], [2.57, 6.602, 0.85], [7.123, 12.738, 13.819], [5.747, 3.265, 7.121], [6.429, 9.028, 15.157], [3.711, 11.303, 6.259], [8.442, 0.486, 1.159], [5.796, 12.17, 2.604], [2.346, 2.615, 5.005], [2.544, 7.305, 6.533], [10.394, 13.318, 6.228], [10.783, 8.163, 11.973], [6.835, 7.093, 8.038], [11.586, 3.229, 15.125], [10.487, 8.723, 7.629], [3.893, 3.854, 12.954], [13.677, 0.396, 5.11], [7.873, 10.306, 10.99], [13.86, 6.52, 13.954], [13.955, 3.688, 7.87], [13.025, 12.883, 8.716], [1.89, 7.466, 11.854], [5.613, 8.538, 4.136], [2.567, 14.165, 3.438], [8.394, 3.762, 9.608], [2.117, 9.936, 3.021], [10.178, 2.342, 6.452], [7.954, 5.086, 4.438], [13.775, 6.928, 5.145], [10.014, 1.875, 3.715], [11.816, 13.663, 2.041], [9.933, 6.601, 0.287], [10.353, 4.182, 11.562]]}}, "run_times": ["melt and quench on a learned NEP in LAMMPS, and an anneal on PET-MAD-S 1.6, 6 runs (100 atoms): 767 to 1,179 s each on 4 vCPUs (AMD EPYC).", "r²SCAN+rVV10 relaxation in VASP, 6 runs (100 atoms): 454 to 1,273 s each on 16 vCPUs (AMD EPYC, Intel Xeon).", "r²SCAN response to a field in VASP, 4 runs (100 atoms): 2,066 to 5,151 s each on 16 vCPUs (AMD EPYC).", "r²SCAN+rVV10 force constants in VASP, 4 runs (100 atoms): 540 to 750 s each on 16 vCPUs (AMD EPYC).", "r²SCAN+rVV10 elastic constants in VASP, 6 runs (100 atoms): 939 to 2,079 s each on 16 vCPUs (AMD EPYC, Intel Xeon).", "HSE06 levels in VASP, 4 runs (100 atoms): 169 to 194 s each on 16 vCPUs (AMD EPYC, Intel Xeon).", "r²SCAN optical spectrum in VASP, 4 runs (100 atoms): 438 to 764 s each on 16 vCPUs (AMD EPYC, Intel Xeon)."]}